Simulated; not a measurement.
{"formula": "CaCo2N2", "space_group": "I4/mcm", "property": "optical response and colour of a metal", "method": {"name": "r²SCAN", "program": "dft", "known_error": "In our tests on 21 metals, its reflectance near 633 nm missed the measured one by 4 percentage points in the median, but by 19 to 28 in copper, TiN and AuAl₂, and in an earlier test by 38 in VN."}, "notes": ["The spectrum is that of independent particles, without local fields or spin–orbit coupling. The free electrons' damping isn't calculated, but taken as 0.1 eV. The transitions between bands are smeared by 0.1 eV, and their lifetimes, which would smooth peaks and dips, are left out.", "The lowest plasmon is taken as the first energy at which ε₁ rises through zero with an ε₂ under 2, or under 5 if that zero is sharp. The strongest peak of energy loss can lie far higher. Over 8 eV ε₁ often grazes zero, so the plasmon can be many eV wide, and another zero could have counted. Its energy hasn't been tested against measurement.", "The remaining notes are on the crystal's structure and ground state.", "r²SCAN puts the magnetic metals Cr, Fe and Co too low in energy beside many of their compounds, so this crystal's energy above the hull may be too high."], "caution": "The crystal's structure or ground state is in some doubt; see the notes after the results.", "structure": {"cell": {"a": 5.97, "c": 7.693}, "sites": [["Ca", "4a", 0, 0, 0.25], ["Co", "8h", 0.1331, 0.6331, 0], ["N", "8h", 0.3362, 0.8362, 0]], "relaxed_in": "r²SCAN", "starting_structure": "a calculated one from the Open Quantum Materials Database"}, "values": {"unscreened_plasma_energy_of_free_electrons_eV": 2.47, "least_unscreened_plasma_energy_over_polarisations_eV": 0.67, "polarisation_of_plasmon_and_onset": "across c", "lowest_plasmon_eV": 12.39, "interband_onset_eV": null, "reflectance_percent": {"450 nm": 48, "550 nm": 43, "633 nm": 42, "650 nm": 42}, "permittivity_at_633_nm": {"ε1": 4.2, "ε2": 16}, "dip_in_reflectance": {"wavelength_nm": 650, "reflectance_percent": 42}, "interband_ε2": {"0.5 eV": 4.9, "0.75 eV": 13, "1 eV": 22, "1.25 eV": 30, "1.5 eV": 22, "2 eV": 16, "3 eV": 9.0, "5 eV": 4.9}, "colour_CIELAB": {"L*": 72, "a*": 0, "b*": -5, "C*": 5}, "sunlight_absorbed_by_an_opaque_piece_percent": 54, "daylight_through_a_10_nm_film_percent": 38, "width_of_hyperbolic_range_eV": 0.35, "absorption_of_a_small_sphere_in_water_um2_per_um3": {"400 to 700 nm": 11, "700 to 1350 nm": 3.7}, "mean_interband_ε2_from_800_to_2500_nm": 20}, "ground_state": {"method": "r²SCAN", "program": "dft", "energy_above_hull_meV_per_atom": 129, "magnetic_order": "none"}, "notes_on_the_results": {"notes": ["A reflectance is a flat surface's at normal incidence, and the colour is that of its mirror reflection in daylight. They and ε are means over polarisations. The film is free-standing, and the sunlight is AM1.5G. The sphere is far smaller than the wavelength, and a value for a range is a mean over photon energy. The dip is the lowest clear local minimum from 390 to 750 nm, and its place is only rough.", "The crystal is so anisotropic that the film is calculated from the whole tensor of ε, and not from its mean. The film's value is the daylight that passes through flat grains which are much wider than the wavelength, averaged over all their orientations, for unpolarised light that falls face on. A single crystal 10 nm thick would pass 18 to 46%, depending on its orientation. A film whose grains are far smaller than its thickness would pass 30%, by Bruggeman's effective medium. We haven't tested either model of the grains against a measured film, and grains of a size between them can give a value outside both.", "The free electrons' plasma energy is 2.47 eV (3.0 across c and 0.7 along c). The plasmon is given for light polarised across c, where the crystal conducts best. That polarisation's ε₁ first rises through zero at 0.58 eV, but with an ε₂ of 13 that is too damped to count as a plasmon. The lowest zero that is sharp, or has little loss, is the plasmon at 12.39 eV.", "Up to 8 eV, the mean ε₂ of the transitions between bands has local peaks of 31 at 1.2 eV and 5.1 at 5.2 eV. For light polarised across c, the ε₂ of the transitions between bands is already over 1 at 0.3 eV, the lowest energy that is looked at, so no onset is given. A clear window, in which it stays under 1 just above the plasmon, is looked for only where the plasmon lies under 5 eV.", "At 633 nm, by axis, ε is 3.9 + 21i across c and 4.8 + 4.5i along c. Depending on the polarisation, it reflects 52% across c and 23% along c, a contrast of 29 points.", "Between 0.5 and 5 eV, a small sphere of it in water absorbs with its most prominent peak at 4.32 eV, where its cross-section for each volume is 94 μm² per μm³ and ε is −2.6 + 3.2i for the polarisation that absorbs most. The sphere's plasmon needs ε₁ near −3.5 and a small ε₂.", "From 3.17 eV to 3.52 eV the crystal is hyperbolic: ε₁ is negative for one polarisation and positive for another, and in both larger in size than ε₂. The loss matters least at 3.36 eV, where ε is −7.9 + 6.5i across c and 6.7 + 1.1i along c. Its lower end is set by the negative ε₁, and just beyond it ε is −10 + 10i across c. Its upper end is set by the negative ε₁, and just beyond it ε is −5.8 + 5.8i across c.", "The remaining notes are on the crystal's structure and ground state.", "The ground state's bands, in r²SCAN, touch or overlap only slightly, and that functional can close a real gap."]}, "run_times": {"this_property": ["r²SCAN single point with independent-particle optics (10 atoms, 432 k-points, 128 bands, k·p interpolation between the k-points): 73 s on 4 vCPUs (Intel Xeon)."]}}